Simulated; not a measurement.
{"formula": "CaCoNiGe2", "space_group": "I-4m2", "property": "magnetic ground state among collinear orders", "method": {"name": "r²SCAN", "program": "dft", "known_error": "On metals of V to Ni other than oxides and halides in our tests, it told rightly whether a magnet has a net moment or is an antiferromagnet in 82 of 96, made strong magnets' net moments 14% too large on average, and gave moments to 13 of 22 that have no magnetic order. Its competing phases and elements may have used any of our builds. Put on one zero, their energies agreed within 0.13 meV per atom in nine of ten, but about one magnetic run in fifty ended in another state."}, "notes": ["The moments are spins alone, and a site's is that within a sphere whose radius is about 0.4 of its atom's shortest bond.", "Plain r²SCAN's moments in the antiferromagnetic metals that we tested were about right where the measured ones are large, but 1 to 2 μB too high where those are about 2 μB or less. Plain r²SCAN also gives moments, small or large, to many metals that have no magnetic order."], "caution": "Some of these results are doubtful; see the notes after them.", "values": {"magnetic_order": "antiferromagnetic", "kind_of_order_is_decided_in_this_method": true, "net_moment_μB_per_formula_unit": 0.0, "site_moments_μB": {"Co": [1.29, -1.29]}, "list_of_orders": [{"order": "the ground state's order (spins opposed in all of the Co–Co pairs at 4.03 Å and half at 5.78 Å)", "energy_meV_per_magnetic_atom": -21}, {"order": "parallel spins", "energy_meV_per_magnetic_atom": 0}, {"order": "spins opposed in none of the Co–Co pairs at 4.03 Å and all at 5.78 Å", "energy_meV_per_magnetic_atom": 0.9}, {"order": "spins opposed in half of the Co–Co pairs at 4.03 Å and half at 5.78 Å (1.0 μB on Co)", "energy_meV_per_magnetic_atom": 99}]}, "structure": {"cell": {"a": 4.019, "c": 10.122}, "sites": [["Ca", "2a", 0, 0, 0], ["Co", "2c", 0, 0.5, 0.25], ["Ni", "2d", 0, 0.5, 0.75], ["Ge", "4e", 0, 0, 0.3687]], "relaxed_in": "r²SCAN", "starting_structure": "a calculated one from the Open Quantum Materials Database"}, "ground_state": {"method": "r²SCAN", "program": "dft", "energy_above_hull_meV_per_atom": 0}, "notes_on_the_results": {"notes": ["By their coarse meshes of k-points, the list's energies can be several meV off.", "Spins are opposed in all of the Co–Co pairs at 4.02 Å and in none at 5.68 Å. The spins form alternating (110) layers, 2.8 Å apart.", "This is the lowest state found from five collinear starts. The list's distances and energies, per Co, are from rougher runs with fewer k-points, on the structure relaxed from parallel spins. With the two compared states relaxed and with the full k-points, this state lies 22 meV per Co below parallel spins. The list leaves out the state without moments, which lies at +160."]}}